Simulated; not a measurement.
{"formula": "Sr2Zn", "space_group": "Pnma", "property": "plasma frequency and Fermi velocity", "method": {"name": "r²SCAN", "program": "The DFT code and BoltzTraP2 26.3.1", "known_error": "In our tests on 28 metals, its plasma frequencies missed the measured ones by 13% in the median and were mostly too high, most of all in the magnets Fe and FeSn, at 1.7 and 2.6 times the measured."}, "notes": ["BoltzTraP2 interpolated the bands from 540 irreducible k-points. The sums over the Fermi surface are at 300 K, without spin–orbit coupling. The plasma frequency is Drude's, unscreened. All electrons are taken to have one mean free path λ, which isn't calculated. Correlations that make electrons heavier are left out.", "These are the figures of the magnetic order that is given, and can change much with that order."], "caution": "The crystal's structure or ground state is in some doubt; see the notes after the results.", "values": {"plasma_frequency_eV": 2.04, "rms_fermi_velocity_1e5_m_per_s": 2.71, "resistivity_times_mean_free_path_1e-16_ohm_m2": 35.0, "lowest_plasma_frequency_eV": 1.47, "highest_plasma_frequency_eV": 2.72, "resistivity_times_mean_free_path_along_best_axis_1e-16_ohm_m2": 21.8, "resistivity_times_mean_free_path_along_worst_axis_1e-16_ohm_m2": 58.5, "spin_polarisation_of_current_percent": -13}, "structure": {"cell": {"a": 8.229, "b": 5.341, "c": 10.206}, "sites": [["Sr", "4c", 0.0229, 0.25, 0.171], ["Sr", "4c", 0.1473, 0.25, 0.5741], ["Zn", "4c", 0.2464, 0.25, 0.8884]], "relaxed_in": "r²SCAN", "starting_structure": "a calculated one from the Alexandria database"}, "ground_state": {"method": "r²SCAN", "program": "dft", "energy_above_hull_meV_per_atom": 44, "magnetic_order": "ferromagnetic", "kind_of_order_is_decided_in_this_method": false}, "notes_on_the_results": {"notes": ["The plasma frequency is 2.72 eV along b, 1.72 along a and 1.47 along c, with a root mean square of 2.04.", "The resistivity times λ is 21.8 × 10⁻¹⁶ Ω m² along b, 44.0 along a and 58.5 along c, with a harmonic mean of 35.0.", "The mean plasma frequency is 1.35 eV for the majority spin and 1.54 eV for the minority spin, which add in squares. In these sums the two spins have 0.47 and 0.34 states per eV and atom, with root-mean-square velocities of 2.35 and 3.14 × 10⁵ m/s. With one relaxation time, the current's spin polarisation is 13%, in favour of the minority spin.", "The remaining notes are on the crystal's structure and ground state.", "Another structure of this formula, one built by analogy with a form of Sr₂Mg, in space group I4/mmm, lies 39 meV per atom below the crystal.", "The magnetic order is undecided, since a rougher run with opposed spins, which are slight within the atomic spheres, ended near or below parallel spins and wasn't followed up. DFT often gives a metal weak moments that the real one lacks, so this one's may not be real."]}, "run_times": {"this_property": ["r²SCAN single point with band energies, 7 runs (12 atoms, 200 k-points, spin-polarised): from 38 s (bands at 224 k-points) to 3.2 min (bands at 320 k-points) on 16 vCPUs, summing to 11 min.", "BoltzTraP2, band interpolation and Boltzmann transport, 4 runs (12 atoms, 17 bands): from 3 s (45 irreducible k-points) to 4 s (540 irreducible k-points) on 4 vCPUs (AMD EPYC), summing to 15 s.", "Together these used 2.9 vCPU-hours."]}}